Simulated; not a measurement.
{"formula": "Rb3LaAc2S6", "space_group": "C2/m", "property": "refractive index and optical absorption", "method": {"name": "r²SCAN+rVV10 by independent particles, moved to HSE06's gap, without excitons, local fields, phonons or spin–orbit coupling", "program": "dft", "known_error": "In our tests on 54 crystals with direct gaps over 1.2 eV, it missed the refractive index measured below the gap by 3% on average, while Abbe numbers were about a quarter too high, and absorption near the edge was often only half the measured."}, "notes": ["r²SCAN+rVV10 misplaces the f levels of La, so the transitions from or to them are unreliable.", "The onsets share the error of HSE06's gap. In our tests on 150 semiconductors to which it gave 1 to 4 eV, HSE06 missed the measured gap by 0.3 eV on average, and was up to about 1 eV too narrow in ionic ones.", "Coordinates of k are in the reciprocal axes of the conventional cell.", "The remaining notes are on the crystal's structure and ground state.", "The gap in r²SCAN+rVV10 is typically 20 to 30% too narrow, by our tests."], "caution": "Some of these results are doubtful; see the notes after them.", "values": {"refractive_index_at_long_wavelengths": 2.08, "electronic_permittivity": 4.32, "refractive_index_at_589_nm": 2.17, "refractive_index_at_589_nm_by_polarisation": {"at 33° from c": 2.09, "along b": 2.2, "at 50° from a": 2.2}, "birefringence_at_long_wavelengths": 0.092, "birefringence_at_589_nm": 0.113, "abbe_number": 17, "onset_of_direct_absorption_at_1_per_μm_eV": 3.78, "onset_above_band_gap_eV": 0.14, "onset_of_direct_absorption_at_10_per_μm_eV": 3.93, "direct_absorption_at_589_nm_per_μm": 0, "efficiency_of_an_ideal_solar_cell_0.5_μm_thick_by_direct_absorption_percent": 0.3}, "structure": {"cell": {"a": 19.814, "b": 4.389, "c": 9.153, "beta": 106.6}, "sites": [["Rb", "2a", 0, 0, 0], ["Rb", "4i", 0.3334, 0, 0.6662], ["La", "2c", 0, 0, 0.5], ["Ac", "4i", 0.3346, 0, 0.169], ["S", "4i", 0.1539, 0, 0.6028], ["S", "4i", 0.1759, 0, 0.0602], ["S", "4i", 0.4918, 0, 0.2822]], "relaxed_in": "r²SCAN+rVV10", "starting_structure": "a calculated one from the Alexandria database"}, "ground_state": {"method": "r²SCAN+rVV10", "program": "dft", "energy_above_hull_meV_per_atom": 3, "magnetic_order": "none"}, "notes_on_the_results": {"notes": ["Every transition is moved up by 0.59 eV, which makes the least direct gap 3.74 eV, as in HSE06. The band gap in HSE06 is 3.64 eV, and without phonons nothing is absorbed between the two.", "The transition across r²SCAN+rVV10's least direct gap, at a point near k = (0.83, 0, 0), is weak: its Kane energy 2|p|²/m is 0.15 eV, as a mean over polarisations. That is summed over the 2 transitions within about 0.03 eV of the lowest. The first transition at that point whose mean Kane energy is 1 eV or more lies 0.08 eV higher.", "The polarisations' onsets lie close together: their spread, from where one reaches 1 per μm to where all do, is 0.05 eV.", "Up to 11 eV, the mean ε₂, smoothed by 0.1 eV, has peaks of 4.4 at 5.2 eV and 6.4 at 7.2 eV.", "Spin–orbit coupling, which is left out, narrows the least direct gap by 0.07 eV, and may move the onsets by as much."]}, "run_times": {"this_property": ["HSE06 single point with band energies (12 atoms, 15 k-points, bands at 8 k-points): 23 s on 16 vCPUs (Intel Xeon).", "r²SCAN+rVV10 single point with independent-particle optics, 2 runs (12 atoms, 60 k-points): 91 s (1 k-point for the optics, 64 empty bands) and 27 min (103 empty bands, k·p interpolation between the k-points) on 4 vCPUs (Intel Xeon).", "Together these used 2.0 vCPU-hours."]}}